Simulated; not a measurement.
{"formula": "Ti4Ge(PO4)6", "space_group": "R3", "property": "relaxed structure and formation energy", "method": {"name": "r²SCAN+U (U = 1.4 eV on Ti)", "program": "dft", "known_error": "On oxides and halides with a U in our tests, it missed measured formation enthalpies by 0.03 eV per atom and volumes by 1% on average. Its competing phases and elements may have used any of our builds. Put on one zero, their energies agreed within 0.13 meV per atom in nine of ten, but about one magnetic run in fifty ended in another state."}, "notes": ["A learned potential took the relaxation's first steps, and DFT finished it. No distortion of lower symmetry was looked for, except any that an order of spins or orbitals brings, so the crystal may be unstable against one.", "The hull is built from a list of measured and predicted phases of these elements, in the same method. Most of those were relaxed by a learned potential and then loosely by DFT, which in a few left the potential's cell as it was.", "The energies of the metals with a U, and of O₂, F₂ and Cl₂, each have a shift that is fitted to measured formation enthalpies.", "A label such as Ti1 counts that element's sites, in the structure's order.", "Our list of phases has no other structure of this formula, so none was compared.", "In our tests on oxides, the gap in r²SCAN with a U missed measured ones by 0.5 eV on average, and was about as often too wide as too narrow."], "values": {"formation_energy_eV_per_atom": -2.738, "energy_above_hull_meV_per_atom": 0, "band_gap_eV": 3.32, "gap_is_direct": false, "least_direct_gap_eV": 3.36, "density_g_per_cm3": 3.03, "volume_Å3_per_atom": 13.08, "magnetic_order": "none", "dimensions_of_bonding": 3, "is_polar": true, "nearest_neighbours_Å": {"P–O": 1.52, "Ti–O": 1.82, "Ge–O": 2.01}, "neighbours": {"Ti1": "6 O (3 at 1.82 and 3 at 2.12 Å) [TiO₆ octahedron, uneven bonds, angles 73 to 99°]", "Ti2, Ti3 and Ti4": "6 O at 1.90 to 1.98 Å [TiO₆ octahedron]", "Ge": "3 O at 2.01 Å [distorted GeO₃ trigonal pyramid]", "P1 and P2": "4 O at 1.52 to 1.58 Å", "O1, O2, O3, O4, O5, O7 and O8": "1 P at 1.52 to 1.56 Å and 1 Ti at 1.82 to 1.98 Å (P–O–Ti 141 to 154°)", "O6": "1 P at 1.58 Å, 1 Ge at 2.01 Å and 1 Ti at 2.12 Å"}, "shortest_distances_of_other_pairs_Å": {"Ti–Ge": 2.94}, "lowest_mixture_of_other_formulas": [{"formula": "TiP2O7", "space_group": "P2_1/c", "share_of_atoms": 0.571, "formation_energy_eV_per_atom": -2.761, "structure_is_by_analogy": true}, {"formula": "Ti2O(PO4)2", "space_group": "C2/m", "share_of_atoms": 0.371, "formation_energy_eV_per_atom": -2.893, "structure_is_by_analogy": true}, {"formula": "GeO2", "space_group": "P4_2/mnm", "share_of_atoms": 0.043, "formation_energy_eV_per_atom": -1.917, "structure_is_from": "the Materials Project"}, {"formula": "Ge", "share_of_atoms": 0.014}], "energy_above_that_mixture_meV_per_atom": -3}, "structure": {"cell": {"a": 8.335, "c": 22.824}, "sites": [["Ti", "3a", 0, 0, 0], ["Ti", "3a", 0, 0, 0.1979], ["Ti", "3a", 0, 0, 0.4905], ["Ti", "3a", 0, 0, 0.6987], ["Ge", "3a", 0, 0, 0.8712], ["P", "9b", 0.0067, 0.2851, 0.5917], ["P", "9b", 0.0474, 0.6678, 0.7633], ["O", "9b", -0.0115, 0.8092, 0.7495], ["O", "9b", 0.0286, 0.8264, 0.0396], ["O", "9b", 0.0631, 0.2172, 0.2443], ["O", "9b", 0.0785, 0.2176, 0.5417], ["O", "9b", 0.1423, 0.4732, 0.3162], ["O", "9b", 0.1557, 0.4973, 0.5989], ["O", "9b", 0.1869, 0.7356, 0.1114], ["O", "9b", 0.1906, 0.7398, 0.8125]], "relaxed_in": "r²SCAN+U (U = 1.4 eV on Ti)", "before_relaxation": {"source": "a guess, made by putting other elements into another crystal's structure, and relaxing or resizing it with learned potentials", "space_group": "R3", "cell": {"a": 8.45, "c": 22.643}, "sites": [["Ti", "3a", 0, 0, 0], ["Ti", "3a", 0, 0, 0.1991], ["Ti", "3a", 0, 0, 0.4874], ["Ti", "3a", 0, 0, 0.6974], ["Ge", "3a", 0, 0, 0.8704], ["P", "9b", 0.0067, 0.2853, 0.5906], ["P", "9b", 0.0482, 0.6685, 0.7623], ["O", "9b", 0.0061, 0.8194, 0.748], ["O", "9b", 0.0335, 0.8319, 0.0392], ["O", "9b", 0.0479, 0.2099, 0.2457], ["O", "9b", 0.0643, 0.2121, 0.5386], ["O", "9b", 0.1472, 0.4731, 0.3146], ["O", "9b", 0.1652, 0.4906, 0.5979], ["O", "9b", 0.1782, 0.7192, 0.1078], ["O", "9b", 0.1831, 0.7271, 0.8133]]}}, "notes_on_the_results": {"notes": ["Through its 6 O, Ti1 shares a face with 1 Ge, and corners with 6 P. Through their 6 O, Ti2 to Ti4 each share corners with 6 P. Through its 3 O, Ge shares a face with 1 Ti, and corners with 3 P. Through its 4 O, P1 shares corners with 4 Ti and 1 Ge. Through its 4 O, P2 shares corners with 4 Ti.", "The formation energy is relative to Ti's fitted energy, diamond Ge, black P (measured enthalpies usually start from red P or else from white P, which lies higher) and O₂'s fitted energy.", "The relaxed crystal is itself among the listed phases, one built by analogy with a form of PbTi₄P₆O₂₄.", "No moments survive from a start with parallel spins.", "Occupations of the d shells' natural orbitals, out of 1 for each spin, with U = 1.4 eV on Ti: Ti1, 0.27 × 2, 0.18 × 2, 0.15 in both spins; Ti2, 0.27 × 2, 0.17, 0.15 × 2 in both spins; Ti3, 0.27 × 2, 0.17, 0.15 × 2 in both spins; Ti4, 0.26 × 2, 0.16 × 3 in both spins.", "The band gap is indirect, from the zone-boundary point k = (0, 0, 1.5) to a point near k = (0.6, −0.39, 0.62). The least direct gap lies at the zone-boundary point k = (0, 0, 1.5). Here k is in the reciprocal axes of the conventional cell."]}, "run_times": {"relaxation_and_ground_state": ["The learned potential PET-MAD, first guess at the structure, which DFT may not use (35 atoms): 15 s on 4 vCPUs (AMD EPYC).", "r²SCAN+U single point, 2 runs (35 atoms): 15 s (98 k-points) and 19 s (25 k-points, spin-polarised) on 16 vCPUs (AMD EPYC).", "r²SCAN+U relaxation (35 atoms, 25 k-points, 7 steps): 18 s on 16 vCPUs (AMD EPYC).", "r²SCAN+U single point with band energies, 3 runs (35 atoms, 98 k-points): from 15 s (bands at 7 k-points) to 36 s (bands at 40 k-points) on 16 vCPUs, summing to 73 s.", "Together these used 34 vCPU-minutes."]}}